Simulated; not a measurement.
{"formula": "Bi2Sb2Te3", "space_group": "R-3m", "property": "Bader charges", "method": {"name": "r²SCAN+rVV10, with Bader's analysis of the density", "program": "our DFT code", "known_error": "In our tests on over 100 crystals, our DFT code's and VASP's mean charges of an element differed by 0.01 e in the median, and by about 0.3 e at most, in perchlorates, where our DFT code's match a calculation with all the electrons."}, "notes": ["Sites are numbered by element in the order of the structure's list, and are given only where an element's atoms differ by 0.05 e or more.", "A Bader charge is not an oxidation state: in a salt it's usually smaller, and in an alloy it also counts how the atoms share the space.", "Our own script averages the atoms' charges, and gives any maximum of the density on a bond between two like atoms of a non-metal or metalloid to those atoms.", "Electrons between the atoms, as in an electride, count as an atom's unless the density has a maximum there.", "The values leave out spin–orbit coupling."], "caution": "The crystal's structure or ground state is in some doubt; see the notes after the results.", "values": {"mean_charges_e": {"Bi": 0.07, "Sb": 0.56, "Te": -0.42}, "charges_of_unlike_sites_e": {"Te1": -0.48, "Te2": -0.39}, "mean_basin_volumes_Å3": {"Bi": 35.3, "Sb": 26.5, "Te": 36.7}}, "structure": {"cell": {"a": 4.372, "c": 42.358}, "sites": [["Bi", "6c", 0, 0, 0.1468], ["Sb", "6c", 0, 0, 0.2879], ["Te", "3a", 0, 0, 0], ["Te", "6c", 0, 0, 0.4181]], "relaxed_in": "r²SCAN+rVV10", "starting_structure": "a calculated one from the Materials Project"}, "ground_state": {"method": "r²SCAN+rVV10", "program": "our DFT code", "energy_above_hull_meV_per_atom": 95, "magnetic_order": "none"}, "notes_on_the_results": {"notes": ["The remaining notes are on the crystal's structure and ground state.", "The ground state's bands, in r²SCAN+rVV10, touch or overlap only slightly, and that functional can close a real gap."]}, "run_times": {"this_property": ["Our DFT code, r²SCAN+rVV10 single point with Bader charges (7 atoms, 196 k-points): 16 s on 4 vCPUs (AMD EPYC)."]}}